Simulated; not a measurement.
{"formula": "ZnTe", "space_group": "F-43m", "property": "point defect", "of": {"defect": "interstitial Fe"}, "method": {"name": "HSE06 supercell at one k-point, with the atoms relaxed from where r²SCAN+rVV10 left them after a search in PBEsol, and corrected for its size, with r²SCAN+rVV10's changes of energy in a larger supercell of 128 atoms", "program": "VASP 6.6.1, with our DFT code for the band gap and the permittivities, and pydefect 0.10.1 for the correction", "known_error": "Twelve levels of V to Ni in five semiconductors, none an oxide or halide, lay 0.2 eV too near the valence band on average and up to 0.75; those tests had no larger supercell and no relaxation in the hybrid. This method failed a later check on impurities of many sorts, though it would have passed without the cases in Ge. It missed 11 of 52 measured levels, and we allowed at most a fifth. With each missed one put at a band edge, it was off by 17% of the gap on average, and a guess of mid-gap by 24%. That leaves out 54 more, which it hadn't settled or hadn't been run for. Of the 33 in hosts other than Ge it missed 2, and was off by 9%, against that guess's 24%."}, "notes": ["Charges from +4 to −4 were calculated, in a supercell of 54 atoms whose images lie 12.9 Å apart. There, at one mean-value k-point, away from Γ, VASP relaxed 48 defect structures with PBEsol, and then, with r²SCAN+rVV10, the best at each charge that the defect held. A relaxation stops, often at its first step in the second functional, once it is predicted to gain under 4 meV more in the first or 8 meV in the second, and that gain is counted. One that runs out of steps may have up to 50 meV left. The size correction (after Kumagai and Oba) uses a static permittivity of 10.3.", "Only its likeliest places were calculated, so a lower one may have been missed. Only the nearest neighbours are listed, so longer bonds may be left out.", "The remaining notes are on the crystal's structure and ground state.", "The gap in r²SCAN+rVV10 is typically 20 to 30% too narrow, by our tests.", "With spin–orbit coupling a gap in r²SCAN+rVV10 is usually too narrow, so it needn't be nearer the real one than the gap without."], "caution": "Some of these results are doubtful; see the notes after them.", "structure": {"cell": {"a": 6.082}, "sites": [["Zn", "4a", 0, 0, 0], ["Te", "4c", 0.25, 0.25, 0.25]], "relaxed_in": "r²SCAN+rVV10", "starting_structure": "a measured one from the Crystallography Open Database"}, "values": {"host_band_gap_eV": 2.32, "stable_charges": null, "transition_levels": [{"charges": "+2/+1", "above_valence_band_eV": 0.33, "below_conduction_band_eV": 1.99}, {"charges": "+1/-1", "above_valence_band_eV": null, "below_conduction_band_eV": null}], "capture_of_a_carrier": {"charge_before": 2, "captures": "electron", "zero_phonon_line_eV": 1.99, "relaxation_energy_eV": 0.16, "mean_phonon_energy_meV": 20, "huang_rhys_factor": 7.9, "classical_barrier_to_nonradiative_capture_eV": 5.18, "emission_peak_if_radiative_eV": 1.83, "emission_width_at_300_K_eV": 0.22}}, "ground_state": {"method": "r²SCAN+rVV10", "program": "our DFT code", "energy_above_hull_meV_per_atom": 0, "magnetic_order": "none"}, "notes_on_the_results": {"notes": ["VASP then relaxed the perfect cell and ten of the defect's structures in HSE06, on the same lattice but without dispersion forces. The perfect cell's atoms hardly moved. The valence-band top is the perfect cell's highest level, moved by r²SCAN's step from its k-point to the true top, and the gap of 2.3 eV is HSE06's by our DFT code. These values leave out spin–orbit coupling, which narrows the ground state's gap by 0.28 eV.", "With r²SCAN+rVV10, VASP also relaxed the states that are stable or nearly so in a larger supercell, of 128 atoms whose images lie 17.2 Å apart, and corrected them likewise. That changed their energies by −0.01 eV at +2, 0.00 eV at +1, 0.00 eV at 0 and +0.04 eV at −1. HSE06 wasn't run in that cell, and its energies at those charges are given the same changes.", "As the Fermi level rises through the gap, the defect's charge seems to go from +2 to +1, then −1. (+2/+1) lies 0.33 eV above the valence-band top and 1.99 eV below the conduction-band bottom. (+1/−1) isn't settled: at a charge of 0, a further electron may well be held like the one before it, but this method can't show by how much. Whatever that state's energy, the charges +1 and −1 cross 2.20 eV above the valence-band top and 0.12 eV below the conduction-band bottom, so the donor level is at least that deep. The charge of −1 may not be stable at all, since the state at a charge of 0 may lie lower.", "Counting from the valence-band top, the study from r²SCAN+rVV10's energies, in the same gap, has (+2/+1) at 0.16 eV; (+1/0) at 1.70 eV; (0/−1) at 2.06 eV.", "At a charge of +2, with four unpaired electrons and 93% of the atoms' spin on one Fe, it has 4 Zn at 2.81 Å and 6 Te at 2.96 to 3.09 Å. At a charge of +1, with three unpaired electrons and 97% of the atoms' spin on one Fe, it has 4 Zn at 2.70 to 2.77 Å and 6 Te at 2.93 to 3.11 Å. At a charge of −1, with three unpaired electrons and 96% of the atoms' spin on one Fe, it has 4 Zn at 2.46 to 2.61 Å and 3 Te at 2.61 to 2.66 Å, and one Zn atom has moved 1.8 Å towards it.", "The defect's own relaxation in HSE06 gained 0.05 eV at +4, 0.03 eV at +2, 0.02 eV at +1, 0.01 eV at 0, 0.02 eV at −1, 0.01 eV at −2, 0.03 eV at −3 and 0.05 eV at −4.", "At a charge of +2 the defect can capture an electron from the conduction-band bottom, which frees 1.99 eV. The atoms then move, by 2.2 amu^½ Å in mass-weighted distance, and give 0.16 eV to phonons, so the emission peaks at 1.83 eV. Of that relaxation, 0.04 eV is the correction for the cell's size, mostly for the ions' polarisation beyond it. The motion and its forces are only those within the cell. By the forces that set off that motion, the phonons' mean energy is 20 meV, and so the Huang–Rhys factor is 7.9. That makes the band 0.13 eV wide at half its height in the cold, and 0.22 eV at 300 K. The two states' parabolas cross 5.2 eV up, which is the classical barrier to capture without light. Any error in HSE06's gap passes into these energies. Stiff modes rule the phonons' mean energy, so the Huang–Rhys factor is a lower bound. This isn't the light of a transition within Fe's own d or f shells, which wasn't calculated. In our one test, HSE06 put the emission of C in GaN 0.6 eV too low.", "At a charge of −4 at least one starting structure didn't settle, or rearranged the whole cell, and is left out. Where Fe has a partly filled d or f shell, its levels are less sure, since its starting structures and spins come from semilocal functionals, and a hybrid too can misplace such a shell.", "These further numbers aren't settled. By HSE06's own states, at +4, +2, +1, 0, −1, −2, −3 and −4, (+1/0) lies 0.02 eV inside the conduction band.", "This defect has no settled list of stable charges in HSE06 or DD-RSH-CAM, so the functionals aren't compared on those, or on whether it has donor or acceptor levels. The one level that can be compared is (+2/+1): r²SCAN+rVV10 and HSE06 put it 7% and 14% of the way up their gaps, and differ by 7% of the gap. Levels that aren't settled in HSE06 or DD-RSH-CAM are left out of this comparison, and the functionals may differ more on those. These results aren't independent: each hybrid starts from r²SCAN+rVV10's structures and spins and tries no other charge, and r²SCAN+rVV10 takes HSE06's band edges.", "Across a series of dopants between the atoms in this crystal, r²SCAN+rVV10 and HSE06 mostly agree on the trend of the levels that both give as values. Among 5 dopants, 12 pairs of those levels have the same charges and lie at least 5% of the gap apart in some functional, and both put 11 of these pairs in the same order. That leaves out any level that one of them doesn't settle, on which they may agree less. DD-RSH-CAM has too few of those levels to be compared."]}, "run_times": {"this_property": ["Our DFT code, r²SCAN single point, 2 runs (2 atoms): 4 s (6×6×6 k-mesh) and 5 s (9×9×9 k-mesh) on 4 vCPUs (AMD EPYC).", "Our DFT code, r²SCAN single point with band energies, 3 runs (2 atoms): from 3 s (6×6×6 k-mesh, bands at 9 k-points) to 4 s (6×6×6 k-mesh, bands at 45 k-points) on 4 vCPUs (AMD EPYC), summing to 10 s.", "Our DFT code, HSE06 single point with band energies (2 atoms, 6×6×6 k-mesh, bands at 3 k-points): 14 s on 16 vCPUs (AMD EPYC).", "Our DFT code, r²SCAN DFPT Γ-point phonons, permittivity and Born charges with their ground state (2 atoms, 7×7×7 k-mesh, further k-points of its own for the field's response): 13 s on 4 vCPUs (AMD EPYC).", "pydefect, finite-size charge corrections, 66 runs: 1 to 3 s each on 4 vCPUs, summing to 2.5 min.", "Its runs, timed or not, include those on the perfect crystal, and the semilocal search for the defect's structures."]}}